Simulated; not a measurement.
{"series": "Scattering at the faces of Sc2Al (space group P6_3/mmc), flat and bare", "what_changes": "the face", "about": "These values are gathered from the members' own records, and the series may have further members that aren't given here. A pair of members is compared in the methods that have both. The methods disagree on it if two put it in opposite orders, each by more than any stated margin, and it's otherwise too close to tell if one is within that margin. Signs are counted likewise. A percentage is null where the mean size is within the margin. Agreement between methods doesn't show that they're right.", "quantities": [{"quantity": "drift_lost", "methods_and_checks": ["Plane-wave PAW DFT in the DFT code gave the probabilities with which the face reflects each Bloch state at the Fermi level of a half-infinite crystal into each other one. Boltzmann's equation then gave what that costs a current along the face, with the crystal's own band velocities and one mean free path for all states. Nothing is fitted. Each face is flat, and was relaxed in r²SCAN in its smallest repeat. All methods share those structures. Faces and their endings were chosen by their geometry, and not by their energies. drift_lost is 0 for a face that keeps every electron's velocity along it, and 1 for a diffuse one, and it passes 1 where electrons are turned back. One minus it is the specularity that gives a thick film the same resistivity under Fuchs' boundary condition on this crystal's own Fermi surface. That isn't the one that the free-electron formula would fit, nor the share that keeps its wavevector. The added resistivity times the thickness is for one such face on a film that is much thicker than the mean free path, and doesn't depend on that path. Both are means over the current's directions in the face, unless one is named. A point defect's cross-section is the rise in drift_lost over the flat bare face's, times the area for each defect. The atoms are frozen. Left out are roughness on scales beyond the cell, any conduction by surface states or by a covering layer itself, collisions while an electron lingers at the face, and a thin film's own quantised bands. This method missed its lab check. The main method differed from 14 measured rises in resistivity of thin single-crystal films, of 6 elemental metals, by a factor of 1.8 on average (all too low), with a guessed roughness or cover and the other face diffuse. In the one magnet it was over fourfold too low. It differed from 12 measured effects of covering or roughening a face by a factor of 2.0 on average, and on differences between one metal's covers did hardly better than predicting none. Nearly all of those measurements are from one laboratory. No compound has a firm check. Earlier calculations of scattering at faces missed too. For adsorbates in eight small cells, a cutoff of 570 eV, a thicker slab and a denser self-consistent mesh each moved drift_lost by at most 1.5%, four times the summed k-points by at most 3% (but one bare face's by 7%), and a deeper and finer relaxation by at most 6%. Cells 1.5 times as wide moved it by at most 3% for four rough faces and by +13% for an oxidised one, and raised four lone adsorbates' cross-sections by 0 to 23%. A smearing of 0.2 eV can itself change a face's reflections. Quantum wave packets, in tight-binding models fitted to DFT, were run on wide unrelaxed films 4 to 10 nm thick, with a lifetime of 15 fs. Their rise over the bulk's resistivity was the following multiple of this model's for the same finite film: 1.07 to 1.4 for rough Cu(111) and Cu(100), 1.4 to 1.6 for rough Rh(111), 1.6 to 2.4 for rough Mo(100), 0.8 to 0.9 for flat Cu(111), 1.2 to 1.3 for flat Rh(111), and 1.6 to 1.9 for flat Mo(100). On flat Cu(100) they gave a rise of 2 to 4%, where this model gives under 0.5%."], "members": [{"member": "Sc2Al(0001), ending in Al and Sc"}, {"member": "Sc2Al(11-20)"}]}, {"quantity": "one face's added resistivity times the film's thickness, in µΩ cm nm", "methods_and_checks": ["Plane-wave PAW DFT in the DFT code gave the probabilities with which the face reflects each Bloch state at the Fermi level of a half-infinite crystal into each other one. Boltzmann's equation then gave what that costs a current along the face, with the crystal's own band velocities and one mean free path for all states. Nothing is fitted. Each face is flat, and was relaxed in r²SCAN in its smallest repeat. All methods share those structures. Faces and their endings were chosen by their geometry, and not by their energies. drift_lost is 0 for a face that keeps every electron's velocity along it, and 1 for a diffuse one, and it passes 1 where electrons are turned back. One minus it is the specularity that gives a thick film the same resistivity under Fuchs' boundary condition on this crystal's own Fermi surface. That isn't the one that the free-electron formula would fit, nor the share that keeps its wavevector. The added resistivity times the thickness is for one such face on a film that is much thicker than the mean free path, and doesn't depend on that path. Both are means over the current's directions in the face, unless one is named. A point defect's cross-section is the rise in drift_lost over the flat bare face's, times the area for each defect. The atoms are frozen. Left out are roughness on scales beyond the cell, any conduction by surface states or by a covering layer itself, collisions while an electron lingers at the face, and a thin film's own quantised bands. This method missed its lab check. The main method differed from 14 measured rises in resistivity of thin single-crystal films, of 6 elemental metals, by a factor of 1.8 on average (all too low), with a guessed roughness or cover and the other face diffuse. In the one magnet it was over fourfold too low. It differed from 12 measured effects of covering or roughening a face by a factor of 2.0 on average, and on differences between one metal's covers did hardly better than predicting none. Nearly all of those measurements are from one laboratory. No compound has a firm check. Earlier calculations of scattering at faces missed too. For adsorbates in eight small cells, a cutoff of 570 eV, a thicker slab and a denser self-consistent mesh each moved drift_lost by at most 1.5%, four times the summed k-points by at most 3% (but one bare face's by 7%), and a deeper and finer relaxation by at most 6%. Cells 1.5 times as wide moved it by at most 3% for four rough faces and by +13% for an oxidised one, and raised four lone adsorbates' cross-sections by 0 to 23%. A smearing of 0.2 eV can itself change a face's reflections. Quantum wave packets, in tight-binding models fitted to DFT, were run on wide unrelaxed films 4 to 10 nm thick, with a lifetime of 15 fs. Their rise over the bulk's resistivity was the following multiple of this model's for the same finite film: 1.07 to 1.4 for rough Cu(111) and Cu(100), 1.4 to 1.6 for rough Rh(111), 1.6 to 2.4 for rough Mo(100), 0.8 to 0.9 for flat Cu(111), 1.2 to 1.3 for flat Rh(111), and 1.6 to 1.9 for flat Mo(100). On flat Cu(100) they gave a rise of 2 to 4%, where this model gives under 0.5%."], "members": [{"member": "Sc2Al(0001), ending in Al and Sc"}, {"member": "Sc2Al(11-20)"}]}]}